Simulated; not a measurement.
{"formula": "C14H12ClIN2O3", "space_group": "P-1", "property": "refractive index and optical absorption", "method": {"name": "r²SCAN+rVV10 by independent particles, moved to HSE06's gap, without excitons, local fields, phonons or spin–orbit coupling", "program": "dft", "known_error": "In our tests on three crystals of molecules or rare-gas atoms the refractive index was 6 to 9% too high, partly because their relaxed cells are denser than the measured ones."}, "notes": ["Local fields, which are strong in a molecule or a molecular ion, would lower the index most along its bonds, and can halve the birefringence, though they hardly changed a carbonate's. If p, d or f levels of I form a band edge, spin–orbit coupling mixes them, which can brighten a weak or forbidden transition, though not one that parity forbids, and can shrink the spread between polarisations.", "The onsets rest on HSE06's gap, which is too narrow in such crystals, and leave out excitons, which lower a real edge and so take back much of that error, or reverse it. In our two tests, that gap lay 0.3 and 0.4 eV above the measured edge of absorption.", "Coordinates of k are in the reciprocal axes of the conventional cell.", "The remaining notes are on the crystal's structure and ground state.", "In a crystal of molecules, the gap in r²SCAN+rVV10 was typically 35 to 45% narrower than by G₀W₀ in our tests."], "structure": {"cell": {"a": 4.385, "b": 11.393, "c": 14.548, "alpha": 79.05, "beta": 91.75, "gamma": 88.45}, "sites": [["C", "2i", 0.0197, 0.3218, 0.4688], ["C", "2i", 0.0174, 0.1228, 0.5651], ["C", "2i", 0.0268, 0.5115, 0.1584], ["C", "2i", 0.099, 0.7256, 0.8219], ["C", "2i", 0.1137, 0.2019, 0.4875], ["C", "2i", 0.1057, 0.3231, 0.1113], ["C", "2i", 0.1643, 0.839, 0.0952], ["C", "2i", 0.1718, 0.4428, 0.1014], ["C", "2i", 0.1829, 0.8355, 0.3756], ["C", "2i", 0.1764, 0.6375, 0.4704], ["C", "2i", 0.2261, 0.6533, 0.7659], ["C", "2i", 0.2358, 0.7092, 0.0955], ["C", "2i", 0.2796, 0.7155, 0.3925], ["C", "2i", 0.4886, 0.6714, 0.3275], ["H", "2i", 0.0051, 0.128, 0.9613], ["H", "2i", 0.1018, 0.3286, 0.8098], ["H", "2i", 0.1002, 0.3818, 0.4081], ["H", "2i", 0.0704, 0.8526, 0.161], ["H", "2i", 0.0969, 0.0302, 0.5784], ["H", "2i", 0.216, 0.2704, 0.0664], ["H", "2i", 0.2646, 0.8962, 0.3154], ["H", "2i", 0.2531, 0.5447, 0.4843], ["H", "2i", 0.3289, 0.4831, 0.0501], ["H", "2i", 0.37, 0.8898, 0.0813], ["H", "2i", 0.384, 0.687, 0.7119], ["H", "2i", 0.3381, 0.4733, 0.7056], ["O", "2i", 0.389, 0.2622, 0.7364], ["O", "2i", 0.4325, 0.6753, 0.0478], ["O", "2i", 0.473, 0.4461, 0.6557], ["N", "2i", 0.0537, 0.6332, 0.1526], ["N", "2i", 0.163, 0.5379, 0.7756], ["I", "2i", 0.2286, 0.9034, 0.8067], ["Cl", "2i", 0.3517, 0.1494, 0.41]], "relaxed_in": "r²SCAN+rVV10", "starting_structure": "a measured one from the Crystallography Open Database"}, "values": {"refractive_index_at_long_wavelengths": 1.82, "electronic_permittivity": 3.31, "refractive_index_at_589_nm": 1.88, "refractive_index_at_589_nm_by_polarisation": {"at 43° from a": 1.57, "at 46° from c": 2.0, "at 34° from b": 2.03}, "birefringence_at_long_wavelengths": 0.404, "birefringence_at_589_nm": 0.46, "abbe_number": 19, "onset_of_direct_absorption_at_1_per_μm_eV": 4.08, "onset_above_band_gap_eV": 0.09, "onset_of_direct_absorption_at_10_per_μm_eV": 4.21, "direct_absorption_at_589_nm_per_μm": 0, "efficiency_of_an_ideal_solar_cell_0.5_μm_thick_by_direct_absorption_percent": 0.0}, "ground_state": {"method": "r²SCAN+rVV10", "program": "dft", "energy_above_hull_meV_per_atom": 250, "magnetic_order": "none"}, "notes_on_the_results": {"notes": ["Every transition is moved up by 0.76 eV, which makes the least direct gap 4.07 eV, as in HSE06. The band gap in HSE06 is 3.99 eV, and without phonons nothing is absorbed between the two.", "The transition across r²SCAN+rVV10's least direct gap, at the zone-boundary point k = (0.5, 0.5, 0), is forbidden or nearly so: its Kane energy 2|p|²/m is under 0.01 eV. The first transition at that point whose mean Kane energy is 1 eV or more lies 0.27 eV higher.", "Some polarisation reaches 1 per μm at 4.07 eV, and at 4.28 eV all of them do, a spread of 0.20 eV. The first polarisation lies at 33° from b and the last at 33° from c, 84° apart.", "Up to 11 eV, the mean ε₂, smoothed by 0.1 eV, has 6 peaks, of which the lowest in energy and the most prominent are 3.3 at 4.7 eV, 3.0 at 6.4 eV, 2.9 at 8.4 eV and 2.2 at 10.3 eV.", "The remaining notes are on the crystal's structure and ground state.", "Its volume ends 6% smaller than in the measured structure from which it began. The calculation leaves out thermal and zero-point expansion."]}, "run_times": {"this_property": ["HSE06 single point with band energies (66 atoms, 10 k-points, bands at 7 k-points): 38 s on 32 vCPUs (Intel Xeon).", "r²SCAN+rVV10 single point with independent-particle optics (66 atoms, 28 k-points, 287 bands, k·p interpolation between the k-points): 2.1 min on 16 vCPUs (Intel Xeon).", "r²SCAN+rVV10 single point with independent-particle optics (66 atoms, 28 k-points, 1 k-point for the optics, 95 empty bands): 30 s on 16 vCPUs (AMD EPYC).", "Together these used 63 vCPU-minutes."]}}